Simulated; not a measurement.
{"formula": "LaAuAsF", "space_group": "P4/nmm", "property": "relaxed structure and formation energy", "method": {"name": "r²SCAN", "program": "dft", "known_error": "On compounds other than oxides and halides in our tests, it missed measured formation enthalpies by 0.06 eV per atom and volumes by 1.6% on average. Its competing phases and elements may have used any of our builds. Put on one zero, their energies agreed within 0.13 meV per atom in nine of ten, but about one magnetic run in fifty ended in another state."}, "notes": ["A learned potential took the relaxation's first steps, and DFT finished it. No distortion of lower symmetry was looked for, except any that an order of spins or orbitals brings, so the crystal may be unstable against one.", "The values with spin–orbit coupling rest on a further run, with no atom moved. All the others leave it out.", "The hull is built from a list of measured and predicted phases of these elements, in the same method. Most of those were relaxed by a learned potential and then loosely by DFT, which in a few left the potential's cell as it was.", "In our tests the cohesive energies of 22 transition metals missed by 0.4 eV per atom on average, and a compound carries its elements' errors in proportion.", "The formation energy is relative to double hcp La, fcc Au, black As (not its usual form) and F₂ molecules.", "Our list of phases has no other structure of this formula, so none was compared."], "caution": "Some of these results are doubtful; see the notes after them.", "structure": {"origin_choice": 2, "cell": {"a": 4.162, "c": 8.77}, "sites": [["La", "2c", 0.25, 0.25, 0.3199], ["Au", "2a", 0.75, 0.25, 0], ["As", "2c", 0.25, 0.25, 0.7967], ["F", "2b", 0.75, 0.25, 0.5]], "relaxed_in": "r²SCAN", "before_relaxation": {"source": "a calculated one from the Alexandria database", "space_group": "P4/nmm", "origin_choice": 2, "cell": {"a": 4.194, "c": 8.785}, "sites": [["La", "2c", 0.25, 0.25, 0.3183], ["Au", "2a", 0.75, 0.25, 0], ["As", "2c", 0.25, 0.25, 0.7957], ["F", "2b", 0.75, 0.25, 0.5]]}}, "values": {"formation_energy_eV_per_atom": -2.078, "energy_above_hull_meV_per_atom": 45, "cohesive_energy_eV_per_atom": 4.85, "band_gap_eV": 0.0, "states_at_fermi_level_per_eV_per_atom": 0.007, "unenhanced_sommerfeld_coefficient_mJ_per_K2_per_mol_of_atoms": 0.016, "density_g_per_cm3": 9.4, "volume_Å3_per_atom": 18.99, "magnetic_order": "none", "formation_energy_with_spin_orbit_eV_per_atom": -2.078, "band_gap_with_spin_orbit_eV": 0.0, "states_at_fermi_level_with_spin_orbit_per_eV_per_atom": 0.007, "dimensions_of_bonding": 3, "is_polar": false, "nearest_neighbours_Å": {"La–F": 2.61, "Au–As": 2.74}, "neighbours": {"La": "4 F at 2.61 Å, 4 As at 3.12 Å and 4 Au at 3.49 Å", "Au": "4 As at 2.74 Å, 4 Au at 2.94 Å and 4 La at 3.49 Å [AuAs₄ tetrahedron, angles 99 to 115°]", "As": "4 Au at 2.74 Å and 4 La at 3.12 Å", "F": "4 La at 2.61 Å"}, "lowest_mixture_of_other_formulas": [{"formula": "La2AuAs3", "space_group": "Pnma", "share_of_atoms": 0.5, "formation_energy_eV_per_atom": -1.241, "structure_is_by_analogy": true}, {"formula": "LaF3", "space_group": "P-3c1", "share_of_atoms": 0.333, "formation_energy_eV_per_atom": -4.508, "structure_is_from": "the Materials Project"}, {"formula": "Au", "share_of_atoms": 0.167}], "energy_above_that_mixture_meV_per_atom": 45}, "notes_on_the_results": {"notes": ["The states at the Fermi level are averaged over about 0.1 eV. The mesh of k-points doesn't resolve so few, so they and the Sommerfeld coefficient are only rough.", "Through its 4 As and 4 F, La shares faces with 4 La, edges with 4 La and 4 Au, and corners with 4 La and 8 Au. Through its 4 As, Au shares edges with 4 La and 4 Au, and corners with 8 La and 4 Au (Au–As–Au 99°).", "No lower state came from starting with parallel spins.", "It has no gap, as the valence and conduction bands overlap, by at least 0.07 eV.", "With spin–orbit coupling it has no gap, as the valence and conduction bands overlap by at least 0.08 eV. Without it there is none, as they overlap by at least 0.07 eV. The two overlaps come from different k-points, so a change in them needn't all be the coupling's.", "Its bands, in r²SCAN, touch or overlap only slightly, and that functional can close a real gap."]}, "run_times": {"relaxation_and_ground_state": ["The learned potential PET-MAD, first guess at the structure, which DFT may not use (8 atoms): 17 s on 4 vCPUs (Intel Xeon).", "r²SCAN single point, 5 runs (8 atoms): from 8 s (196 k-points, light settings) to 17 s (576 k-points) on 4 vCPUs (AMD EPYC), summing to 61 s.", "r²SCAN relaxation (8 atoms, 294 k-points, 6 steps): 22 s on 4 vCPUs (AMD EPYC).", "r²SCAN single point with band energies, 2 runs (8 atoms, 294 k-points): 13 s (bands at 12 k-points) and 18 s (bands at 148 k-points) on 4 vCPUs (AMD EPYC).", "r²SCAN single point with band energies (8 atoms, 294 k-points, bands at 458 k-points): 11 s on 16 vCPUs (AMD EPYC).", "r²SCAN single point with density of states (8 atoms, 128 k-points, 1,024-point k-mesh for the density of states): 13 s on 4 vCPUs (AMD EPYC).", "r²SCAN+SOC single point with density of states (8 atoms, 128 k-points, 1,024-point k-mesh for the density of states): 18 s on 16 vCPUs (AMD EPYC).", "r²SCAN+SOC single point with band energies (8 atoms, 128 k-points, bands at 12 k-points): 21 s on 4 vCPUs (AMD EPYC).", "Together these used 19 vCPU-minutes."]}}